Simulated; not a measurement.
{"material": "amorphous As₂₇Te₄₉Se₂₄", "family": "infrared chalcogenide glasses", "design": {"base": "Te", "second": "Se", "second_percent": 24, "third": "As", "third_percent": 27, "fourth": null, "fourth_percent": 0}, "nominal_atomic_percent": {"As": 27.0, "Se": 24.0, "Te": 49.0}, "method": "One cell of this glass, which learned potentials quenched from the melt and DFT then relaxed. One cell's values scatter about the glass's. The melts were cooled under a load, which was chosen to bring six trial glasses near their measured densities. So fast a quench leaves more disorder than a real glass has, and the composition may really crystallise or unmix. VASP then calculated the cells in r²SCAN+rVV10 at one k-point, without spin. A cell counts as relaxed if no force is over 0.15 eV/Å. A learned potential proposes how the ions follow a strain or a field, and directions in which it slides are pinned. That can leave one cell's modulus a fifth too high. The moduli are Voigt's averages, an upper bound. Neighbours are counted within 0.4 Å of the sum of their covalent radii but not across four-membered rings, and their means are over the atoms. The mean bond length averages each kind of bond's median. The formation energy is from the elements' crystals and molecules, whose runs had their own cutoff and k-meshes, with no correction. The electrons' responses are plain r²SCAN's. The spectrum is of independent electrons on a finer mesh, with the empty bands raised by HSE06's shift. Tauc's line is fitted where α is 100,000 to 400,000 per cm. The index is at 1550 nm, from that spectrum alone. The index leaves out the defects' absorption, below the Tauc gap or under 0.25 eV in r²SCAN. A nearly gapless cell's index can be a fifth from the others'.", "check_against_measurements": {"summary": "Against measurements on chalcogenide films and glasses, this method's mean error, and its root-mean-square error in a change, were: density 3% low and 4% (32 cases, and 1 with no value); Young's modulus 14% low and 20% (32 cases); index 7% high and 11% (18 cases); dielectric constant κ 4% high and 24% (8 cases, and 2 with no value); Tauc gap 22% low and 29% (27 cases). Over amorphous materials of all sorts, they were 1% high and 2% for 50 bond lengths, and 1% high and 13% for 53 coordination numbers. Between like materials the Tauc gap did no better than predicting no change. There were too few cases to judge dielectric constant κ. No formation energy or thermal conductivity was compared.", "properties": {"density": {"bar": "met", "least_change_taken_as_resolved": "10%"}, "Young's modulus": {"bar": "missed, with an error in a change of 20%, against a bar of 13% and 44% for predicting no change", "least_change_taken_as_resolved": "22%"}, "refractive index": {"bar": "missed, with an error in a change of 11%, against a bar of 3.5% and 22% for predicting no change", "least_change_taken_as_resolved": "13%"}, "mean bond length": {"bar": "missed, with an error in a change of 2.7% among films, against a bar of 2% and 22% for predicting no change", "least_change_taken_as_resolved": "4%"}, "mean coordination number": {"bar": "missed, with an error in a change of 13% (15% among films), against a bar of 10% and 69% for predicting no change", "least_change_taken_as_resolved": "17%"}}, "failed": {"Tauc gap, between like materials": "an error in a change of 29%, against a bar of 9% and 24% for predicting no change"}}, "atoms_in_the_cell": {"As": 28, "Se": 25, "Te": 51}, "density_g_per_cm3": 5.15, "youngs_modulus_gpa": 17.18, "mean_coordination": 2.308, "mean_bond_length_angstrom": 2.606, "formation_energy_ev_per_atom": 0.063, "refractive_index": 3.929, "tauc_gap_ev": 0.937, "bulk_modulus_gpa": 15.776, "shear_modulus_gpa": 6.515, "hse06_gap_between_levels_at_gamma_ev": 0.344, "failures": ["It gave no response to a field. Its gap in r²SCAN is under 0.25 eV, which is too narrow for a finite field."], "structure_from_the_learned_potential": {"cubic_cell_side_angstrom": 14.969, "positions_angstrom": {"As": [[12.56, 14.816, 4.555], [1.328, 2.41, 14.086], [6.641, 14.843, 0.899], [10.046, 10.372, 12.576], [2.388, 8.313, 1.743], [13.808, 4.317, 0.73], [11.755, 11.74, 5.942], [8.784, 1.73, 14.689], [2.952, 5.039, 2.6], [3.595, 3.271, 8.158], [7.015, 5.838, 11.36], [9.743, 9.084, 3.775], [3.286, 8.171, 9.429], [7.45, 2.415, 5.094], [3.465, 9.849, 5.058], [8.638, 8.716, 7.419], [14.886, 12.472, 3.215], [0.486, 4.745, 11.755], [7.577, 10.676, 1.095], [7.448, 3.387, 1.015], [2.752, 13.529, 5.587], [1.099, 3.213, 8.421], [1.916, 8.552, 12.875], [9.825, 6.775, 4.715], [7.421, 3.454, 11.943], [10.605, 8.959, 14.506], [7.181, 12.28, 2.985], [13.875, 8.156, 1.231]], "Se": [[0.809, 2.561, 10.715], [6.035, 1.827, 2.177], [11.904, 7.282, 2.278], [0.654, 2.737, 1.375], [3.446, 7.166, 11.591], [8.595, 14.036, 2.111], [4.57, 11.991, 5.242], [5.251, 5.651, 2.619], [7.872, 6.871, 6.083], [5.185, 13.289, 2.035], [9.774, 1.873, 5.136], [13.369, 3.185, 6.2], [13.657, 13.359, 6.094], [13.078, 13.784, 2.413], [2.203, 4.558, 13.47], [8.984, 10.376, 5.657], [9.531, 3.489, 13.191], [2.094, 7.016, 3.745], [10.359, 13.273, 4.883], [3.074, 10.402, 2.747], [11.055, 9.352, 10.597], [12.956, 8.936, 14.07], [5.134, 6.895, 8.608], [1.495, 10.673, 6.253], [0.169, 6.304, 0.345]], "Te": [[10.8, 5.599, 0.695], [11.086, 11.625, 9.345], [14.376, 14.832, 13.605], [2.937, 3.414, 4.635], [10.437, 3.729, 2.919], [4.891, 0.981, 10.163], [8.632, 1.942, 9.039], [3.698, 9.961, 14.153], [4.467, 11.215, 11.169], [13.517, 12.21, 14.131], [8.103, 6.904, 13.5], [1.223, 6.873, 8.288], [10.981, 5.88, 11.264], [10.587, 14.023, 12.653], [0.009, 1.449, 4.555], [4.57, 12.933, 8.988], [12.479, 0.009, 8.864], [11.409, 1.214, 11.16], [7.198, 12.297, 8.007], [10.974, 1.665, 1.17], [3.86, 5.388, 6.556], [4.693, 7.402, 0.693], [6.751, 14.853, 11.925], [3.56, 1.003, 14.176], [8.888, 13.012, 10.466], [7.603, 9.429, 12.534], [13.379, 3.765, 13.144], [6.955, 14.846, 5.58], [12.557, 4.3, 9.618], [1.056, 10.17, 10.956], [11.749, 6.937, 6.559], [13.763, 5.549, 5.313], [7.466, 8.531, 2.589], [1.973, 13.82, 13.364], [10.15, 11.239, 0.854], [12.959, 10.29, 3.925], [14.481, 9.09, 5.943], [1.899, 14.593, 3.25], [4.385, 0.438, 6.477], [6.264, 9.609, 8.197], [8.862, 6.063, 9.51], [1.635, 14.261, 9.983], [14.067, 12.974, 9.932], [14.384, 8.138, 10.071], [1.089, 0.679, 7.521], [10.836, 2.954, 7.565], [6.969, 3.467, 7.484], [5.713, 3.744, 13.985], [0.577, 11.455, 0.867], [4.39, 3.821, 10.567], [5.386, 12.843, 13.271]]}}, "structure_relaxed_by_dft": {"cubic_cell_side_angstrom": 15.054, "positions_angstrom": {"As": [[12.439, 14.798, 4.604], [1.408, 2.512, 13.964], [6.487, 14.801, 1.041], [10.164, 10.245, 12.601], [2.352, 8.461, 1.826], [14.063, 4.438, 0.751], [11.883, 11.678, 5.934], [8.63, 1.581, 14.677], [2.922, 5.163, 2.568], [3.339, 3.215, 8.061], [6.837, 5.866, 11.485], [9.874, 9.086, 3.739], [3.429, 8.144, 9.541], [7.716, 2.245, 5.289], [3.365, 9.981, 5.21], [8.863, 8.619, 7.48], [0.094, 12.698, 3.236], [0.161, 4.843, 11.709], [7.638, 10.775, 1.127], [7.343, 3.244, 1.05], [2.93, 13.716, 5.695], [0.838, 3.453, 8.401], [2.044, 8.667, 12.992], [10.015, 6.757, 4.645], [7.158, 3.443, 12.017], [10.701, 8.927, 14.621], [7.448, 12.32, 3.102], [13.996, 8.164, 1.244]], "Se": [[0.519, 2.663, 10.64], [5.975, 1.752, 2.32], [12.085, 7.136, 2.253], [0.757, 2.845, 1.236], [3.649, 7.281, 11.77], [8.626, 14.156, 2.021], [4.659, 12.018, 5.465], [5.24, 5.694, 2.625], [8.117, 6.806, 6.089], [5.286, 13.231, 2.408], [10.081, 2.011, 5.457], [13.19, 3.462, 5.313], [13.702, 13.457, 6.128], [13.349, 14.071, 2.469], [2.102, 4.675, 13.3], [9.153, 10.331, 5.687], [9.268, 3.441, 13.271], [2.085, 7.115, 3.801], [10.486, 13.246, 4.795], [3.045, 10.531, 2.891], [11.198, 9.146, 10.686], [13.061, 8.997, 14.198], [5.18, 6.709, 8.624], [1.435, 10.934, 6.365], [0.308, 6.421, 0.234]], "Te": [[10.556, 5.759, 0.674], [11.126, 11.418, 9.344], [14.422, 14.942, 13.64], [2.799, 3.464, 4.577], [10.487, 3.679, 2.507], [4.867, 0.702, 10.022], [8.852, 1.99, 9.249], [3.721, 10.164, 14.334], [4.646, 11.318, 11.504], [13.543, 12.333, 14.195], [7.87, 6.901, 13.682], [1.326, 6.857, 8.501], [10.847, 6.021, 11.606], [10.614, 14.143, 12.751], [0.01, 1.738, 4.816], [4.8, 12.706, 9.115], [12.542, 15.005, 8.932], [11.419, 1.188, 11.183], [7.359, 12.126, 8.118], [10.999, 1.577, 0.817], [3.797, 5.409, 6.606], [4.66, 7.562, 0.769], [6.829, 14.969, 11.845], [3.756, 1.293, 13.892], [9.048, 12.882, 10.514], [7.66, 9.441, 12.634], [13.336, 3.864, 13.307], [7.244, 14.723, 5.797], [12.681, 5.002, 9.817], [1.19, 10.226, 11.038], [11.844, 6.895, 6.601], [14.086, 5.927, 5.387], [7.55, 8.594, 2.596], [1.841, 13.99, 12.969], [10.217, 11.269, 0.765], [13.075, 10.26, 4.0], [14.568, 9.265, 6.111], [2.095, 14.58, 3.327], [4.683, 0.519, 6.376], [6.441, 9.38, 8.216], [8.783, 6.147, 9.751], [1.578, 14.211, 10.113], [14.085, 12.984, 10.013], [14.533, 8.195, 10.221], [0.696, 0.941, 7.428], [10.958, 3.087, 7.786], [7.019, 3.32, 7.563], [5.495, 3.709, 14.182], [0.624, 11.737, 0.789], [4.222, 3.523, 10.48], [5.594, 13.129, 13.495]]}}, "run_times": ["melt and quench on a learned NEP in LAMMPS, and an anneal on PET-MAD-S 1.6, 6 runs (96 to 104 atoms): 945 to 1,621 s each on 4 vCPUs (AMD EPYC).", "r²SCAN+rVV10 relaxation in VASP, 6 runs (96 to 104 atoms): 934 to 2,341 s each on 16 vCPUs (AMD EPYC, Intel Xeon).", "r²SCAN response to a field in VASP, with no result, 2 runs: 112 to 142 s each on 16 vCPUs (AMD EPYC, Intel Xeon).", "r²SCAN+rVV10 elastic constants in VASP, 5 runs (96 to 104 atoms): 897 to 1,914 s each on 16 vCPUs (AMD EPYC, Intel Xeon).", "HSE06 levels in VASP, 4 runs (96 to 104 atoms): 181 to 310 s each on 16 vCPUs (AMD EPYC).", "r²SCAN optical spectrum in VASP, 4 runs (96 to 104 atoms): 344 to 1,093 s each on 16 vCPUs (AMD EPYC, Intel Xeon).", "r²SCAN response to a field in VASP, 2 runs (96 to 104 atoms): 5,942 to 6,914 s each on 16 vCPUs (AMD EPYC, Intel Xeon).", "r²SCAN+rVV10 elastic constants in VASP, with no result: 1,564 s on 16 vCPUs (AMD EPYC)."]}